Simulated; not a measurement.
{"formula": "MgCuIn4", "space_group": "I4/mcm", "property": "relaxed structure and formation energy", "method": {"name": "r²SCAN", "program": "dft", "known_error": "On alloys and other crystals with few anions or none in our tests, it missed measured formation enthalpies by 0.05 eV per atom and volumes by 1.5% on average. Its competing phases and elements may have used any of our builds. Put on one zero, their energies agreed within 0.13 meV per atom in nine of ten, but about one magnetic run in fifty ended in another state."}, "notes": ["A learned potential took the relaxation's first steps, and DFT finished it. No distortion of lower symmetry was looked for, except any that an order of spins or orbitals brings, so the crystal may be unstable against one.", "The hull is built from a list of measured and predicted phases of these elements, in the same method. Most of those were relaxed by a learned potential and then loosely by DFT, which in a few left the potential's cell as it was.", "In our tests the cohesive energies of 22 transition metals missed by 0.4 eV per atom on average, and a compound carries its elements' errors in proportion.", "The states at the Fermi level are averaged over about 0.1 eV.", "The formation energy is relative to hcp Mg, fcc Cu and tetragonal In.", "Our list of phases has no other structure of this formula, so none was compared."], "values": {"formation_energy_eV_per_atom": -0.051, "energy_above_hull_meV_per_atom": 40, "cohesive_energy_eV_per_atom": 2.58, "band_gap_eV": 0.0, "states_at_fermi_level_per_eV_per_atom": 0.32, "unenhanced_sommerfeld_coefficient_mJ_per_K2_per_mol_of_atoms": 0.76, "density_g_per_cm3": 6.85, "volume_Å3_per_atom": 22.11, "magnetic_order": "none", "dimensions_of_bonding": 3, "is_polar": false, "nearest_neighbours_Å": {"Mg–Cu": 2.82, "Cu–In": 2.87}, "neighbours": {"Mg": "2 Cu at 2.82 Å and 8 In at 3.04 Å", "Cu": "2 Mg at 2.82 Å and 8 In at 2.87 Å", "In": "2 Cu at 2.87 Å, 2 Mg at 3.04 Å and 5 In at 3.04 to 3.27 Å"}, "lowest_mixture_of_other_formulas": [{"formula": "CuIn2", "space_group": "Fm-3m", "share_of_atoms": 0.5, "formation_energy_eV_per_atom": -0.078, "structure_is_by_analogy": true}, {"formula": "Mg2In5", "space_group": "P4/mbm", "share_of_atoms": 0.333, "formation_energy_eV_per_atom": -0.096, "structure_is_by_analogy": true}, {"formula": "Mg3In4", "space_group": "Cmmm", "share_of_atoms": 0.167, "formation_energy_eV_per_atom": -0.123, "structure_is_by_analogy": true}], "energy_above_that_mixture_meV_per_atom": 40}, "structure": {"cell": {"a": 6.86, "c": 11.276}, "sites": [["Mg", "4c", 0, 0, 0], ["Cu", "4a", 0, 0, 0.25], ["In", "16l", 0.1569, 0.6569, 0.1406]], "relaxed_in": "r²SCAN", "before_relaxation": {"source": "a calculated one from the Alexandria database", "space_group": "I4/mcm", "cell": {"a": 6.98, "c": 11.363}, "sites": [["Mg", "4c", 0, 0, 0], ["Cu", "4a", 0, 0, 0.25], ["In", "16l", 0.1575, 0.6575, 0.1398]]}}, "notes_on_the_results": {"notes": ["The relaxed crystal is itself among the listed phases, one from Alexandria.", "No moments survive from a start with parallel spins."]}, "run_times": {"relaxation_and_ground_state": ["The learned potential PET-MAD, first guess at the structure, which DFT may not use (12 atoms): 14 s on 4 vCPUs (AMD EPYC).", "r²SCAN single point, 4 runs (12 atoms): from 9 s (5×5×5 k-mesh, light settings) to 21 s (7×7×7 k-mesh) on 4 vCPUs (AMD EPYC), summing to 57 s.", "r²SCAN relaxation (12 atoms, 144 k-points, 5 steps): 9 s on 16 vCPUs (AMD EPYC).", "r²SCAN single point with band energies (12 atoms, 200 k-points, bands at 90 k-points): 12 s on 16 vCPUs (AMD EPYC).", "Together these used 10 vCPU-minutes."]}}